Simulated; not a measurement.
{"subject": "Diffusion of one Cu adatom at an A step (with a square microfacet), with Ge in every second site of its edge, of Cu(111)", "series": ["Cu adatoms at an A step (with a square microfacet) of Cu(111), with a solute in its edge, in which the solute changes"], "substrate": "The cell has Cu₇₈Ge₂ and one adatom, in 10.07 × 10.38 Å at 90°, and is 23.7 Å high. It was cut from the fcc crystal (a = 3.561 Å in r²SCAN+rVV10), with close-packed rows along x, and its lowest 40 atoms are held. The slab is the vicinal (3 2 2) face, whose straight steps have no kinks and lie only four or five rows apart. The added element's arrangement is a chosen model, and wasn't compared with others, such as mixed, clustered or misfitted ones. The clean slab was relaxed in each semilocal method, also from one random shake, which found nothing lower by over 0.02 eV. No other reconstruction was tried, whatever the real face does.", "method": {"r²SCAN+rVV10": "Plane-wave PAW in the DFT code, with a cutoff of 450 eV (the middle of a smooth one), 3 × 3 k-points centred on Γ, Gaussian smearing of 0.15 eV extrapolated to zero, and a dipole correction. Sites and saddles were run without spin, unless a test of each found a lower magnetic state. Each site and saddle is converged to 0.03 eV/Å on DFT's own forces, and each saddle's DFT curvature along its path is negative or nearly zero, unless a doubt says otherwise. Forces had an SCF tolerance of 1e-6 eV an atom, which is looser than the default. Each energy had the default, and the program's search for lower electronic states.", "PBEsol": "Converged in the same way at its own lattice constant (+0.1%), with a cutoff of 420 eV. Its points began at r²SCAN+rVV10's, and it had no search of its own for other sites or paths.", "RPBE": "Converged in the same way at its own lattice constant (+3.2%), with a cutoff of 420 eV. Its points began at r²SCAN+rVV10's, and it had no search of its own for other sites or paths.", "search": "The learned potential PET-MAD-S v1.6.0, corrected to this case's 35 r²SCAN+rVV10 points, proposed the structures. From 25 unlike places it found 8 sites and traced 8 paths between sites, and 6 exchanges with one surface atom, of which DFT followed the lowest if it came within about 0.6 eV of the hops. Every energy here is DFT's, but which sites a saddle joins, and the stability of each point in other directions, rest on that corrected potential.", "left_out": "The energies have no zero-point or thermal part, and no spin–orbit coupling. The cell is neutral, and the surface has no defects but those named."}, "known_errors": ["Against 5 measured barriers along steps, r²SCAN+rVV10's median error is 35% (0.27 eV), and against 10 measured Ehrlich–Schwoebel barriers it is 0.15 eV (120% of their mean size), with 0.68 eV the worst. PBEsol's are 39% and 136%, and RPBE's 30% and 98%. Always guessing the median measured value would err by 18% and 0.05 eV (44%), so both miss our marks. It was noticed afterwards that one measured descent probably counts from a trap at the step's brink. Counted so, r²SCAN+rVV10's median error falls to 0.10 eV (85%), which still misses. Real steps have kinks, at which descent can be easier. On flat faces, mostly of metals, r²SCAN+rVV10's barriers have a median error of 26% against 87 measurements, which misses our mark of 20%.", "Against 26 measured adsorption energies of metal atoms, nearly all on metals, r²SCAN+rVV10's median error is 26% (0.53 eV; always guessing the measured median gives 15%), and it binds too strongly in 21. That misses our mark of 10%.", "A harder search from other starts, begun on another potential, was made for 7 random cases of this sort (1 slower one had not ended, and may do worse). It changed none of 27 barriers by over 0.03 eV, and 1 more had a value in only one of the searches. Rearranged structures are only met by chance, and it met one over 0.1 eV below the usual search's lowest in none of those cases.", "In 4 random cases at steps, one more layer with a finer k-mesh and more vacuum changed barriers by a mean of 0.02 eV (4% of their mean size) and at most 0.05 eV, and adsorption energies by a mean of 0.01 eV (1% or less of their mean size) and at most 0.01 eV. It changed one case's Ehrlich–Schwoebel barriers by more, from +0.09 to -0.06 eV by a hop, and from -0.07 to -0.16 by exchange. Wider terraces weren't tried. "], "meanings": "An adsorption energy is from the clean slab and the free atom, and is negative where the atom binds. The terrace's hop runs along the step, between the first and second rows behind the edge's own. A barrier for descending counts from the lowest site at the brink, or from the terrace's if the brink has none. An Ehrlich–Schwoebel barrier is the descent's saddle less that of the terrace's hop. In an exchange the adatom takes the place of an atom of the edge, and pushes it out to the step's foot. Exchange on the terrace and along the foot isn't covered, though on some (100) faces it is the terrace's easier move.", "energies_eV": {"barrier for hopping on the terrace": {"r²SCAN+rVV10": 0.093, "PBEsol": 0.086, "RPBE": 0.077}, "barrier for hopping along the step's foot": {"r²SCAN+rVV10": 0.352, "PBEsol": 0.354, "RPBE": 0.289}, "barrier for descending by a hop": {"r²SCAN+rVV10": 0.426, "PBEsol": 0.404, "RPBE": 0.276}, "Ehrlich–Schwoebel barrier, by a hop": {"r²SCAN+rVV10": 0.553, "PBEsol": 0.505, "RPBE": 0.352}, "barrier for descending by exchange": {"r²SCAN+rVV10": 0.162, "PBEsol": 0.14, "RPBE": 0.139}, "Ehrlich–Schwoebel barrier, by exchange": {"r²SCAN+rVV10": 0.288, "PBEsol": 0.24, "RPBE": 0.215}, "energy at the step's foot, from the terrace": {"r²SCAN+rVV10": -0.676, "PBEsol": -0.684, "RPBE": -0.506}, "adsorption energy at the step's foot": {"r²SCAN+rVV10": -3.802, "PBEsol": -3.743, "RPBE": -2.775}}, "agreement_between_methods": ["The barrier for hopping along the step's foot spans 0.065 eV among these 3 methods, or 20% of their mean size.", "The adsorption energy at the step's foot spans 1.027 eV among these 3 methods, or 30% of their mean size.", "Of descent by a hop and descent by exchange, descent by exchange is lower in r²SCAN+rVV10, PBEsol and RPBE.", "They agree on the sign of each energy that more than one of them gives."], "rates_per_second": {"about": "At 25, 100, 250 and 400 °C, for crossing one copy of that saddle from the site that its barrier counts from, by transition-state theory with no tunnelling or recrossing. Every method takes r²SCAN+rVV10's prefactors, which treat the adatom alone, on a held slab, as a quantum harmonic oscillator. The prefactors haven't been checked against measurements, and an error of 0.1 eV in a barrier changes a rate 49-fold at 25 °C and 5.6-fold at 400 °C.", "hopping on the terrace": {"prefactor": "2.0e12, 2.0e12, 2.0e12, 2.0e12 (from vibrations of 2.4, 3.0 and 5.8 THz at the site, and 3.5 and 5.8 THz across the saddle)", "note": "The barrier is under 3 kT from 25 °C in RPBE, and from 100 °C in r²SCAN+rVV10 and PBEsol. The motion is then no longer by separate hops, and the rate is only a scale.", "r²SCAN+rVV10": "5.5e10, 1.1e11, 2.6e11, 4.1e11", "PBEsol": "7.2e10, 1.4e11, 3.0e11, 4.6e11", "RPBE": "1.0e11, 1.9e11, 3.7e11, 5.4e11", "fastest_over_slowest": "1.9, 1.6, 1.4, 1.3"}, "hopping along the step's foot": {"prefactor": "4.0e12, 4.0e12, 4.0e12, 4.0e12 (from vibrations of 3.5, 4.3 and 5.1 THz at the site, and 3.5 and 5.7 THz across the saddle)", "r²SCAN+rVV10": "4.5e6, 7.1e7, 1.6e9, 9.2e9", "PBEsol": "4.2e6, 6.7e7, 1.6e9, 8.9e9", "RPBE": "5.3e7, 5.0e8, 6.6e9, 2.7e10", "fastest_over_slowest": "13, 7.5, 4.2, 3.1"}, "descending by a hop": {"prefactor": "2.0e12, 2.0e12, 2.0e12, 2.0e12 (from vibrations of 2.4, 3.0 and 5.7 THz at the site, and 3.6 and 5.7 THz across the saddle)", "r²SCAN+rVV10": "1.3e5, 3.6e6, 1.6e8, 1.3e9", "PBEsol": "3.0e5, 7.2e6, 2.6e8, 1.9e9", "RPBE": "4.4e7, 3.8e8, 4.5e9, 1.8e10", "fastest_over_slowest": "3.4e2, 1.1e2, 28, 13"}, "descending by exchange": {"prefactor": "2.0e12, 2.0e12, 2.0e12, 2.0e12 (assumed to be that for hopping on the terrace, so these rates may be tenfold off or more)", "note": "The barrier is under 3 kT from 400 °C in r²SCAN+rVV10, PBEsol and RPBE. The motion is then no longer by separate hops, and the rate is only a scale.", "r²SCAN+rVV10": "3.7e9, 1.3e10, 5.6e10, 1.2e11", "PBEsol": "8.8e9, 2.6e10, 9.1e10, 1.8e11", "RPBE": "9.1e9, 2.7e10, 9.3e10, 1.9e11", "fastest_over_slowest": "2.4, 2, 1.7, 1.5"}}, "sites_and_saddles_in_r²SCAN+rVV10": {"terrace site": {"nearest_neighbours_A": "1 Cu at 2.33, 1 Cu at 2.34, 1 Cu at 2.38", "distance_beyond_the_edge's_row_A": -3.73, "height_over_the_edge's_row_A": 1.85, "most_displaced_atom_of_the_slab": "Cu, by 0.05 Å", "adatom's_Bader_charge_e": 0.05, "adatom's_Hirshfeld_moment_muB": 0.0, "change_in_the_work_function_eV": -0.34, "atoms_around_the_adatom_A": "Cu 0.00 0.00 0.00; Cu 1.28 0.22 -1.94; Cu -1.31 0.22 -1.92; Cu -0.02 -1.91 -1.43; Cu -0.02 2.31 -2.26; Cu 2.49 -1.88 -1.43; Cu -2.54 -1.89 -1.44; Cu -0.02 0.50 -4.05; Cu 2.51 2.33 -2.31; Cu 1.24 -1.64 -3.61; Cu -2.55 2.33 -2.31; Cu -1.28 -1.64 -3.60"}, "saddle on the terrace": {"energy_over_the_terrace_site_eV": 0.093, "nearest_neighbours_A": "1 Cu at 2.28, 1 Cu at 2.31, 1 Cu at 2.58", "distance_beyond_the_edge's_row_A": -3.19, "height_over_the_edge's_row_A": 1.85, "most_displaced_atom_of_the_slab": "Cu, by 0.11 Å", "adatom's_Bader_charge_e": 0.06, "adatom's_Hirshfeld_moment_muB": 0.0, "change_in_the_work_function_eV": -0.35, "adatom's_rough_share_of_the_motion_along_the_path": 0.93, "atoms_around_the_adatom_A": "Cu 0.00 0.00 0.00; Cu -0.48 0.78 -2.09; Cu 0.85 -1.44 -1.59; Cu -1.66 -1.32 -1.48; Cu 2.03 0.72 -1.93; Cu -2.97 0.75 -1.99; Ge -0.43 -3.51 -1.08; Cu 0.81 2.86 -2.41; Cu -0.44 -1.12 -3.72; Cu 3.35 -1.38 -1.56; Cu -1.73 2.87 -2.43"}, "site at the brink": {"energy_over_the_terrace_site_eV": 0.22, "nearest_neighbours_A": "2 Cu at 2.33, 1 Ge at 2.39", "distance_beyond_the_edge's_row_A": -1.59, "height_over_the_edge's_row_A": 1.82, "most_displaced_atom_of_the_slab": "Ge, by 0.11 Å", "adatom's_Bader_charge_e": 0.07, "adatom's_Hirshfeld_moment_muB": 0.0, "change_in_the_work_function_eV": -0.41, "atoms_around_the_adatom_A": "Cu 0.00 0.00 0.00; Cu -1.31 0.23 -1.92; Cu 1.31 0.23 -1.92; Ge 0.00 -1.97 -1.35; Cu 0.00 2.31 -2.24; Cu -2.53 -1.91 -1.46; Cu 2.54 -1.91 -1.46; Cu 0.00 0.47 -4.02; Cu -2.53 2.33 -2.30; Cu -1.25 -1.68 -3.57; Cu 2.53 2.33 -2.30; Cu 1.26 -1.68 -3.57"}, "saddle of the descent by a hop": {"energy_over_the_terrace_site_eV": 0.646, "nearest_neighbours_A": "1 Ge at 2.28, 1 Cu at 2.32", "distance_beyond_the_edge's_row_A": 0.83, "height_over_the_edge's_row_A": 1.72, "most_displaced_atom_of_the_slab": "Cu, by 0.10 Å", "adatom's_Bader_charge_e": 0.06, "adatom's_Hirshfeld_moment_muB": 0.0, "change_in_the_work_function_eV": -0.47, "adatom's_rough_share_of_the_motion_along_the_path": 0.97, "atoms_around_the_adatom_A": "Cu 0.00 0.00 0.00; Ge 1.35 0.49 -1.77; Cu -1.33 0.46 -1.85; Cu 0.02 2.59 -2.23; Cu 1.29 -1.43 -3.42; Cu -1.23 -1.45 -3.48; Cu 0.03 0.70 -3.94; Ge -3.76 0.52 -1.74"}, "saddle of the descent by exchange": {"energy_over_the_terrace_site_eV": 0.381, "nearest_neighbours_A": "1 Ge at 2.26, 1 Cu at 2.31, 1 Cu at 2.46, 1 Cu at 2.55", "distance_beyond_the_edge's_row_A": -0.68, "height_over_the_edge's_row_A": 1.32, "most_displaced_atom_of_the_slab": "Ge, by 1.15 Å, with its neighbours 1 Cu at 2.26, 1 Cu at 2.28, 1 Cu at 2.39, 1 Cu at 2.68 Å", "adatom's_Bader_charge_e": -0.02, "adatom's_Hirshfeld_moment_muB": 0.0, "change_in_the_work_function_eV": -0.16, "adatom's_rough_share_of_the_motion_along_the_path": 0.38, "atoms_around_the_adatom_A": "Cu 0.00 0.00 0.00; Ge 0.78 -1.90 -0.94; Cu -1.02 1.29 -1.62; Cu 1.53 1.17 -1.53; Cu -2.13 -0.86 -1.10; Cu 2.95 -0.89 -1.08; Cu -0.94 -0.69 -3.23; Cu 1.54 -0.70 -3.22; Cu 0.28 3.31 -1.98; Cu 0.29 1.46 -3.70; Cu -3.48 1.23 -1.55; Cu 0.18 -2.91 -2.90"}, "site at the step's foot": {"energy_over_the_terrace_site_eV": -0.676, "nearest_neighbours_A": "1 Cu at 2.36, 1 Cu at 2.40, 1 Ge at 2.43, 2 Cu at 2.48", "distance_beyond_the_edge's_row_A": 2.1, "height_over_the_edge's_row_A": -0.09, "most_displaced_atom_of_the_slab": "Cu, by 0.13 Å", "adatom's_Bader_charge_e": 0.04, "adatom's_Hirshfeld_moment_muB": 0.0, "change_in_the_work_function_eV": -0.09, "atoms_around_the_adatom_A": "Cu 0.00 0.00 0.00; Cu 1.25 0.17 -2.00; Cu -1.35 0.15 -1.98; Ge 1.20 2.10 -0.16; Cu -0.06 -1.95 -1.53; Cu -1.36 2.05 -0.30; Cu -0.06 2.31 -2.44; Cu 2.45 -1.96 -1.55; Cu -2.57 -1.96 -1.55; Cu 2.45 2.31 -2.43; Cu -0.06 0.50 -4.15"}, "saddle along the step's foot": {"energy_over_the_terrace_site_eV": -0.324, "nearest_neighbours_A": "1 Cu at 2.28, 1 Cu at 2.46, 1 Cu at 2.48, 1 Cu at 2.53", "distance_beyond_the_edge's_row_A": 2.64, "height_over_the_edge's_row_A": -0.13, "most_displaced_atom_of_the_slab": "Cu, by 0.14 Å", "adatom's_Bader_charge_e": 0.06, "adatom's_Hirshfeld_moment_muB": 0.0, "change_in_the_work_function_eV": -0.14, "adatom's_rough_share_of_the_motion_along_the_path": 0.88, "atoms_around_the_adatom_A": "Cu 0.00 0.00 0.00; Cu -0.03 0.72 -2.16; Cu 1.22 -1.42 -1.59; Cu -1.28 -1.41 -1.58; Cu -0.03 2.50 -0.38; Cu 2.48 0.72 -1.92; Cu -2.55 0.72 -1.92; Ge 2.48 2.65 -0.27; Ge -2.54 2.65 -0.27; Cu -0.03 -3.54 -1.20; Cu -0.03 -1.11 -3.80; Cu 1.23 2.86 -2.51; Cu -1.29 2.86 -2.51"}}, "clean_surface": {"work_function_eV": {"r²SCAN+rVV10": 4.84, "PBEsol": 4.82, "RPBE": 4.53}}, "free_atom": {"moment_muB": {"r²SCAN+rVV10": 1.0, "PBEsol": 1.0, "RPBE": 1.0}}, "run_times": ["r²SCAN+rVV10 relaxation of a bulk metal in the DFT code (1 atoms): 8 s on 8 vCPUs (AMD EPYC).", "r²SCAN+rVV10 relaxation of a clean slab (80 atoms): 423 s on 16 vCPUs (AMD EPYC).", "search for sites and paths on the learned potential PET-MAD-S v1.6.0 (81 atoms): 682 s on 8 vCPUs (AMD EPYC).", "r²SCAN+rVV10 single points that steer the search in the DFT code, 6 runs (81 atoms): 34 to 360 s each on 16 vCPUs (AMD EPYC, Intel Xeon).", "search for sites and paths on the learned potential PET-MAD-S v1.6.0, corrected to the DFT points so far, 4 runs (81 atoms): 556 to 1,206 s each on 8 vCPUs (AMD EPYC).", "r²SCAN+rVV10 points that settle a minimum, and its search for lower states, in the DFT code, 3 runs (81 atoms): 394 to 769 s each on 16 vCPUs (AMD EPYC, Intel Xeon).", "r²SCAN+rVV10 points that settle a saddle, and its search for lower states, in the DFT code, 6 runs (81 atoms): 445 to 1,183 s each on 16 vCPUs (AMD EPYC, Intel Xeon).", "r²SCAN+rVV10 single point of a clean slab, with the search for lower states, in the DFT code (80 atoms): 624 s on 16 vCPUs (Intel Xeon).", "r²SCAN+rVV10 states of a free atom in the DFT code (1 atoms): 31 s on 8 vCPUs (AMD EPYC).", "r²SCAN+rVV10 single points for the adatom's vibrations in the DFT code, 6 runs (81 atoms): 178 to 315 s each on 16 vCPUs (AMD EPYC).", "PBEsol relaxation of a bulk metal in the DFT code (1 atoms): 7 s on 8 vCPUs (AMD EPYC).", "PBEsol relaxation of a clean slab, 2 runs (80 atoms): 39 to 252 s each on 16 vCPUs (AMD EPYC, Intel Xeon).", "PBEsol single point of a clean slab, with the search for lower states, in the DFT code (80 atoms): 311 s on 16 vCPUs (Intel Xeon).", "PBEsol states of a free atom in the DFT code (1 atoms): 11 s on 8 vCPUs (AMD EPYC).", "PBEsol points that settle a minimum, and its search for lower states, in the DFT code, 3 runs (81 atoms): 294 to 305 s each on 16 vCPUs (Intel Xeon).", "PBEsol points that settle a saddle, and its search for lower states, in the DFT code, 6 runs (81 atoms): 239 to 546 s each on 16 vCPUs (AMD EPYC, Intel Xeon).", "RPBE relaxation of a bulk metal in the DFT code (1 atoms): 6 s on 8 vCPUs (AMD EPYC).", "RPBE relaxation of a clean slab, 2 runs (80 atoms): 31 to 522 s each on 16 vCPUs (AMD EPYC, Intel Xeon).", "RPBE single point of a clean slab, with the search for lower states, in the DFT code (80 atoms): 256 s on 16 vCPUs (AMD EPYC).", "RPBE states of a free atom in the DFT code (1 atoms): 11 s on 8 vCPUs (AMD EPYC).", "RPBE points that settle a minimum, and its search for lower states, in the DFT code, 3 runs (81 atoms): 227 to 634 s each on 16 vCPUs (AMD EPYC, Intel Xeon).", "RPBE points that settle a saddle, and its search for lower states, in the DFT code, 6 runs (81 atoms): 252 to 404 s each on 16 vCPUs (AMD EPYC, Intel Xeon)."]}